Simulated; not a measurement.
{"formula": "TlZnSbF6", "space_group": "P3", "property": "effective masses", "method": {"name": "r²SCAN without spin–orbit coupling or phonons, as the bare bands' conductivity masses, averaged over each edge's carriers at 300 K", "program": "The DFT code and BoltzTraP2 26.3.1"}, "notes": ["A carrier's mass is the harmonic mean over directions.", "The distance to the next band is the least at one k-point, among the states within 0.1 eV of the edge.", "Spin–orbit coupling on its heavy atoms can change the masses markedly.", "Coordinates of k are in the reciprocal axes of the conventional cell.", "The remaining notes are on the crystal's structure and ground state.", "Without spin–orbit coupling, the gap in r²SCAN of a halide of Tl or Pb is typically about 10% too narrow.", "With spin–orbit coupling a gap in r²SCAN is usually too narrow, so it needn't be nearer the real one than the gap without."], "caution": "Some of these results are doubtful; see the notes after them.", "structure": {"cell": {"a": 5.746, "c": 5.424}, "sites": [["Tl", "1a", 0, 0, 0], ["Zn", "1b", "1/3", "2/3", 0.4671], ["Sb", "1c", "2/3", "1/3", 0.5164], ["F", "3d", 0.065, 0.3407, 0.6408], ["F", "3d", 0.4492, 0.4198, 0.2697]], "relaxed_in": "r²SCAN", "starting_structure": "a calculated one from the Alexandria database"}, "values": {"electron_mass_mₑ": 0.87, "electron_masses_by_direction_mₑ": {"in the ab plane": 0.86, "along c": 0.9}, "electron_density_of_states_mass_mₑ": 1.3, "effective_density_of_conduction_states_at_300_K_per_cm3": 3.9e+19, "conduction_bottom_at": "near k = (0.33, 0.33, 0.01)", "distance_to_the_next_conduction_band_eV": 1.09, "hole_mass_mₑ": 6.9, "hole_masses_by_direction_mₑ": {"in the ab plane": 10, "along c": 4.1}, "hole_density_of_states_mass_mₑ": 12, "effective_density_of_valence_states_at_300_K_per_cm3": 1e+21, "valence_top_at": "Γ", "distance_to_the_next_valence_band_eV": 0.26}, "ground_state": {"method": "r²SCAN", "program": "dft", "energy_above_hull_meV_per_atom": 81, "magnetic_order": "none"}, "notes_on_the_results": {"on_the_method": {"known_error": "We have no test on bands as narrow as its holes', whose masses depend strongly on the functional, and whose real carriers often hop as small polarons."}}, "run_times": {"this_property": ["r²SCAN single point with band energies, 2 runs (9 atoms, 80 k-points): 5 s (bands at 2 k-points) and 19 s (bands at 69 k-points) on 4 vCPUs (Intel Xeon).", "r²SCAN single point with band energies, 4 runs (9 atoms, 80 k-points): from 9 s (bands at 182 k-points) to 18 s (bands at 320 k-points) on 16 vCPUs (Intel Xeon), summing to 50 s.", "BoltzTraP2, band interpolation and Boltzmann transport (9 atoms, 3 bands, 500 irreducible k-points): 10 s on 4 vCPUs (AMD EPYC).", "Together these used 16 vCPU-minutes."]}}